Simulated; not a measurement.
{"formula": "Ag2ZrF6", "space_group": "P2_1/c", "property": "band gap under pressure", "method": {"name": "r²SCAN, from cells of slightly less and more volume with the shape and atoms relaxed, at 0 K", "program": "dft", "known_error": "In our tests of r²SCAN on nine mostly stiff crystals without moments, the gap's dE/d ln V was on average 1.0 eV from the measured one and its dE/dP 7 meV per GPa, though a soft crystal's error per GPa can be many times that."}, "notes": ["The remaining notes are on the crystal's structure and ground state.", "r²SCAN puts Cu's and Ag's filled d levels too high, so such a compound's gap is typically 1 to 2 eV too narrow, and can close."], "caution": "Some of these results are doubtful; see the notes after them.", "values": {"gap_slope_with_pressure_meV_per_GPa": 18.6, "gap_slope_with_log_volume_eV": -0.29, "least_direct_gap_slope_with_log_volume_eV": 0.02, "hydrostatic_bulk_modulus_GPa": 15.5}, "structure": {"cell": {"a": 5.923, "b": 6.027, "c": 9.687, "beta": 118.16}, "sites": [["Ag", "4e", 0.3236, 0.0721, 0.7697], ["Zr", "2a", 0, 0, 0], ["F", "4e", 0.0371, 0.106, 0.2069], ["F", "4e", 0.2445, 0.7531, 0.6079], ["F", "4e", 0.3136, 0.1794, 0.0401]], "relaxed_in": "r²SCAN", "starting_structure": "a calculated one from the Alexandria database"}, "ground_state": {"method": "r²SCAN", "program": "dft", "energy_above_hull_meV_per_atom": 80, "band_gap_eV": 2.96, "magnetic_order": "none"}, "notes_on_the_results": {"notes": ["With 2% less and more volume (steps of 0.02 in ln V), and the shape and atoms relaxed, the pressure changes by +0.32 and −0.30 GPa, which is a bulk modulus of 15.5 GPa. Each 1% of volume changes a by 0.40%, b by −0.01% and c by 0.80%, and the angles too.", "The r²SCAN gap changes by +9 meV when squeezed and by −2 meV when stretched, so dE/d ln V is −0.29 eV and dE/dP is 18.6 meV per GPa. The two sides differ, so that slope is rough.", "The least direct gap changes by +3 meV when squeezed and by +4 meV when stretched, so its dE/d ln V is 0.02 eV and its dE/dP is −1.2 meV per GPa. The two sides differ, so that slope is rough.", "A slope of under 1 eV in the volume is within the method's error, so even its sign is unsure.", "The remaining notes are on the crystal's structure and ground state.", "The crystal lies 80 meV per atom above another structure of this formula, one built by analogy with a form of K₂ZrF₆, in space group C2/c."]}, "run_times": {"this_property": ["r²SCAN relaxation in a fixed cell, 9 runs (18 atoms, 120 k-points): from 7 s (1 step) to 35 s (4 steps) on 16 vCPUs, summing to 3.0 min.", "r²SCAN single point with band energies, 3 runs (18 atoms, 36 k-points, bands at 51 k-points): 8 to 10 s each on 16 vCPUs (Intel Xeon), summing to 27 s.", "Together these used 56 vCPU-minutes."]}}